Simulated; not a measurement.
{"formula": "La2MgIr3Sb4", "space_group": "P-4m2", "property": "electric field gradients and quadrupole couplings", "method": {"name": "r²SCAN", "program": "dft", "known_error": "These runs use's own PAW data, which differ from the ground state's."}, "notes": ["The gradients are for atoms at rest. Vzz is the tensor's principal value of largest size. A coupling is the size of eQVzz/h, for the isotope's tabulated quadrupole moment Q (Stone, IAEA, INDC(NDS)-0833, 2021). A site's number counts its element's sites in the structure's order.", "Spin–orbit coupling is left out, which can move the gradients at and beside Ir and Sb. In our tests it moved some heavy elements' by next to nothing, and Bi's in Bi₂Se₃ by over half."], "caution": "Some of these results are doubtful; see the notes after them.", "values": {"sites": {"La": {"Vzz_1e21_V_per_m2": 3.14, "asymmetry": 0.65, "isotope": "139La", "quadrupole_coupling_size_MHz": 15.6, "highest_NQR_line_MHz": 3.2}, "Mg": {"Vzz_1e21_V_per_m2": -0.52, "asymmetry": 0.0, "isotope": "25Mg", "quadrupole_coupling_size_MHz": 2.48, "highest_NQR_line_MHz": 0.745}, "Ir1": {"Vzz_1e21_V_per_m2": -5.65, "asymmetry": 0.0, "Vzz_axis": "along c", "isotope": "191Ir", "quadrupole_coupling_size_MHz": 111, "highest_NQR_line_MHz": 55.7}, "Ir2": {"Vzz_1e21_V_per_m2": -8.94, "asymmetry": 0.26, "Vzz_axis": "along c (towards a neighbouring Sb)", "isotope": "191Ir", "quadrupole_coupling_size_MHz": 176, "highest_NQR_line_MHz": 89.2}, "Sb1": {"Vzz_1e21_V_per_m2": -12.1, "asymmetry": 0.0, "isotope": "121Sb", "quadrupole_coupling_size_MHz": 158, "highest_NQR_line_MHz": 47.5}, "Sb2": {"Vzz_1e21_V_per_m2": -11.7, "asymmetry": 0.0, "isotope": "121Sb", "quadrupole_coupling_size_MHz": 154, "highest_NQR_line_MHz": 46.1}, "Sb3": {"Vzz_1e21_V_per_m2": -5.64, "asymmetry": 0.76, "isotope": "121Sb", "quadrupole_coupling_size_MHz": 74.1, "highest_NQR_line_MHz": 20.4}}}, "structure": {"cell": {"a": 4.563, "c": 10.902}, "sites": [["La", "2g", 0, 0.5, 0.2569], ["Mg", "1a", 0, 0, 0], ["Ir", "1b", 0.5, 0.5, 0], ["Ir", "2g", 0, 0.5, 0.6174], ["Sb", "1c", 0.5, 0.5, 0.5], ["Sb", "1d", 0, 0, 0.5], ["Sb", "2g", 0, 0.5, 0.8579]], "relaxed_in": "r²SCAN", "starting_structure": "a calculated one from the Alexandria database"}, "ground_state": {"method": "r²SCAN", "program": "dft", "energy_above_hull_meV_per_atom": 71, "magnetic_order": "none"}, "notes_on_the_results": {"notes": ["By Löwdin's projections in the DFT code, Ir1's d orbitals hold 8.37 electrons, and dxy + dx²−y² − (dxz + dyz)/2 − dz² is +0.11, with z along the axis of Vzz; Ir2's d orbitals hold 8.25 electrons, and dxy + dx²−y² − (dxz + dyz)/2 − dz² is −0.11, with z along the axis of Vzz. These counts move charge from anions to cations, so they compare only between sites with like neighbours, and to about 0.03 electron. A positive imbalance makes Vzz more positive, but uneven p orbitals, which aren't counted, often outweigh it.", "The gradient at Ir1 and Ir2 is less sure than the known error says.", "At La, Mg, Sb1, Sb2 and Sb3, a coarser mesh of k-points may change the gradient by up to a quarter, or by 0.04 × 10²¹ V/m² where it is small."]}, "run_times": {"this_property": ["r²SCAN single point with electric field gradients (10 atoms, 1,690 k-points): 1.7 min on 4 vCPUs (Intel Xeon).", "r²SCAN single point with electric field gradients on a coarser k-mesh as a check (10 atoms, 784 k-points): 3.8 min on 4 vCPUs (Intel Xeon).", "r²SCAN single point (10 atoms, 384 k-points): 30 s on 4 vCPUs (AMD EPYC).", "Together these used 24 vCPU-minutes."]}}